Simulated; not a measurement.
{"formula": "BaCuZnF7", "space_group": "P2_1/c", "property": "relaxed structure and formation energy", "method": {"name": "r²SCAN", "program": "dft", "known_error": "On oxides and halides in our tests, it missed measured formation enthalpies by 0.07 eV per atom and volumes by 1% on average. Its competing phases and elements may have used any of our builds. Put on one zero, their energies agreed within 0.13 meV per atom in nine of ten, but about one magnetic run in fifty ended in another state."}, "notes": ["The hull is built from a list of measured and predicted phases of these elements, in the same method. Most of those were relaxed by a learned potential and then loosely by DFT, which in a few left the potential's cell as it was.", "In our tests the cohesive energies of 22 transition metals missed by 0.4 eV per atom on average, and a compound carries its elements' errors in proportion.", "A label such as F1 counts that element's sites, in the structure's order.", "The formation energy is relative to bcc Ba, fcc Cu, hcp Zn and F₂ molecules.", "Our list of phases has no other structure of this formula, so none was compared.", "The relaxed crystal is itself among the listed phases, one from the Materials Project.", "r²SCAN can choose the wrong magnetic order, or give one to a crystal that really has none."], "caution": "Some of these results are doubtful; see the notes after them.", "structure": {"cell": {"a": 5.52, "b": 9.822, "c": 9.495, "beta": 93.06}, "sites": [["Ba", "4e", 0.2415, 0.1819, 0.0002], ["Cu", "4e", 0.305, 0.614, 0.1871], ["Zn", "4e", 0.1965, 0.6011, 0.8113], ["F", "4e", 0.0253, 0.7067, 0.2483], ["F", "4e", 0.1174, 0.5437, 0.6232], ["F", "4e", 0.1388, 0.0467, 0.6301], ["F", "4e", 0.2394, 0.691, 0.0029], ["F", "4e", 0.3853, 0.5433, 0.3646], ["F", "4e", 0.3948, 0.0558, 0.3776], ["F", "4e", 0.4767, 0.724, 0.7463]], "relaxed_in": "r²SCAN", "before_relaxation": {"source": "a calculated one from the Materials Project", "space_group": "P2_1/c", "cell": {"a": 5.615, "b": 9.98, "c": 9.63, "beta": 93.27}, "sites": [["Ba", "4e", 0.2405, 0.1821, 0.0005], ["Cu", "4e", 0.3056, 0.6128, 0.1877], ["Zn", "4e", 0.1973, 0.6014, 0.8108], ["F", "4e", 0.0253, 0.7073, 0.2482], ["F", "4e", 0.1138, 0.5424, 0.6234], ["F", "4e", 0.1393, 0.0488, 0.6295], ["F", "4e", 0.2395, 0.6917, 0.0021], ["F", "4e", 0.3886, 0.5424, 0.3657], ["F", "4e", 0.3921, 0.0569, 0.3778], ["F", "4e", 0.4779, 0.7241, 0.7473]]}}, "values": {"formation_energy_eV_per_atom": -2.761, "energy_above_hull_meV_per_atom": 0, "cohesive_energy_eV_per_atom": 4.12, "band_gap_eV": 1.43, "gap_is_direct": true, "least_direct_gap_eV": 1.43, "density_g_per_cm3": 5.16, "volume_Å3_per_atom": 12.85, "magnetic_order": "antiferromagnetic", "kind_of_order_is_decided_in_this_method": true, "net_moment_μB_per_formula_unit": 0.0, "dimensions_of_bonding": 3, "is_polar": false, "nearest_neighbours_Å": {"Cu–F": 1.85, "Zn–F": 1.9, "Ba–F": 2.61}, "neighbours": {"Ba": "12 F at 2.61 to 3.13 Å [BaF₁₂ anticuboctahedron]", "Cu": "6 F at 1.85 to 1.92 Å [CuF₆ octahedron, angles 85 to 96°]", "Zn": "6 F at 1.90 to 2.18 Å [ZnF₆ octahedron, uneven bonds, angles 75 to 102°]", "F1, F4 and F7": "1 Cu at 1.91 to 1.92 Å, 1 Zn at 2.02 to 2.18 Å (Cu–F–Zn 99 to 131°) and 2 Ba at 2.88 to 3.13 Å", "F2": "1 Zn at 1.90 Å and 2 Ba at 2.61 and 2.63 Å", "F3 and F6": "1 Cu at 1.89 Å, 1 Zn at 1.97 to 2.03 Å (Cu–F–Zn 125 to 128°) and 1 Ba at 2.97 to 3.00 Å", "F5": "1 Cu at 1.85 Å and 2 Ba at 2.70 and 2.73 Å"}, "shortest_distances_of_other_pairs_Å": {"Cu–Zn": 3.11, "Ba–Cu": 3.73, "Ba–Zn": 3.75}, "lowest_mixture_of_other_formulas": [{"formula": "Ba3Cu2F12", "space_group": "Pnnm", "share_of_atoms": 0.567, "formation_energy_eV_per_atom": -3.083, "structure_is_by_analogy": true}, {"formula": "ZnF2", "space_group": "P4_2/mnm", "share_of_atoms": 0.3, "formation_energy_eV_per_atom": -2.591, "structure_is_from": "the Materials Project"}, {"formula": "CuF3", "space_group": "R-3c", "share_of_atoms": 0.133, "formation_energy_eV_per_atom": -1.662, "structure_is_from": "our own calculations"}], "energy_above_that_mixture_meV_per_atom": -15}, "notes_on_the_results": {"notes": ["DFT reaches this structure both by itself and after a learned potential has taken the relaxation's first steps. No distortion of lower symmetry was looked for, except any that an order of spins or orbitals brings, so the crystal may be unstable against one.", "Through its 12 F, Ba shares faces with 1 Cu and 1 Zn, edges with 4 Ba, 2 Cu and 2 Zn, and corners with 2 Ba, 3 Cu and 3 Zn. Through its 6 F, Cu shares a face with 1 Ba, edges with 2 Ba and 1 Zn, and corners with 3 Ba and 3 Zn. Through its 6 F, Zn shares a face with 1 Ba, edges with 2 Ba and 1 Cu, and corners with 3 Ba and 3 Cu.", "The band gap is direct, at the zone-boundary point k = (0.5, 0.5, 0). Here k is in the reciprocal axes of the conventional cell.", "Without a U, the gap in r²SCAN of a compound with moments on an open d shell can be several times too narrow."]}, "run_times": {"relaxation_and_ground_state": ["The learned potential PET-MAD, first guess at the structure, which DFT may not use (40 atoms): 19 s on 4 vCPUs (AMD EPYC).", "r²SCAN single point, 45 runs: from 12 s (40 atoms, 20 k-points, spin-polarised, light settings) to 1.9 min (40 atoms, 84 k-points, spin-polarised) on 16 vCPUs, summing to 22 min.", "r²SCAN single point, 2 runs (40 atoms, 20 k-points, light settings): 18 to 19 s each on 4 vCPUs (AMD EPYC).", "r²SCAN relaxation, 5 runs (40 atoms): from 24 s (12 k-points, spin-polarised, 5 steps) to 86 s (84 k-points, spin-polarised, 6 steps) on 16 vCPUs (AMD EPYC), summing to 4.6 min.", "r²SCAN single point with band energies, 2 runs (40 atoms, 84 k-points, spin-polarised): 84 s (bands at 16 k-points) and 2.5 min (bands at 76 k-points) on 16 vCPUs (AMD EPYC).", "Together these used 8.1 vCPU-hours."]}}